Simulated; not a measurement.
{"formula": "Ti2CrRh", "space_group": "P4/mmm", "property": "relaxed structure and formation energy", "method": {"name": "r²SCAN", "program": "dft", "known_error": "On magnetic metals in our tests, it missed measured formation enthalpies by 0.08 eV per atom and volumes by 2% on average. Its competing phases and elements may have used any of our builds. Put on one zero, their energies agreed within 0.13 meV per atom in nine of ten, but about one magnetic run in fifty ended in another state."}, "notes": ["A learned potential took the relaxation's first steps, and DFT finished it. No distortion of lower symmetry was looked for, except any that an order of spins or orbitals brings, so the crystal may be unstable against one.", "The hull is built from a list of measured and predicted phases of these elements, in the same method. Most of those were relaxed by a learned potential and then loosely by DFT, which in a few left the potential's cell as it was.", "In our tests the cohesive energies of 22 transition metals missed by 0.4 eV per atom on average, and a compound carries its elements' errors in proportion.", "The states at the Fermi level are averaged over about 0.1 eV.", "The formation energy is relative to ω-Ti (lower in r²SCAN than its usual form), antiferromagnetic bcc Cr and fcc Rh.", "r²SCAN puts the magnetic metals Cr, Fe and Co too low in energy beside many of their compounds, so one that has been made can seem unstable, most of all where that element is among its competing phases. In our tests, the formation energies of CoSb, Co₂P, Zr₂Co, HfCo₂, FeGe, FeSi and Cr₃Si lay about 0.1 to 0.2 eV per atom above measured ones, but those of Pt's alloys with Cr or Fe (CrPt₃, FePt, FePt₃ and Fe₃Pt) lay about as far below.", "r²SCAN can give a metal moments that are too large, or that the real one lacks, and can choose the wrong order."], "structure": {"cell": {"a": 4.362, "c": 3.029}, "sites": [["Ti", "2e", 0, 0.5, 0.5], ["Cr", "1a", 0, 0, 0], ["Rh", "1c", 0.5, 0.5, 0]], "relaxed_in": "r²SCAN", "before_relaxation": {"source": "a calculated one from the Alexandria database", "space_group": "P4/mmm", "cell": {"a": 4.348, "c": 3.044}, "sites": [["Ti", "2e", 0, 0.5, 0.5], ["Cr", "1a", 0, 0, 0], ["Rh", "1c", 0.5, 0.5, 0]]}}, "values": {"formation_energy_eV_per_atom": -0.435, "energy_above_hull_meV_per_atom": 65, "cohesive_energy_eV_per_atom": 5.01, "band_gap_eV": 0.0, "states_at_fermi_level_per_eV_per_atom": 0.56, "unenhanced_sommerfeld_coefficient_mJ_per_K2_per_mol_of_atoms": 1.33, "density_g_per_cm3": 7.22, "volume_Å3_per_atom": 14.41, "magnetic_order": "ferromagnetic", "kind_of_order_is_decided_in_this_method": true, "net_moment_μB_per_formula_unit": 0.88, "dimensions_of_bonding": 3, "is_polar": false, "nearest_neighbours_Å": {"Ti–Cr": 2.66, "Ti–Rh": 2.66}, "neighbours": {"Ti": "4 Cr at 2.66 Å, 4 Rh at 2.66 Å and 6 Ti (2 at 3.03 and 4 at 3.08 Å)", "Cr": "8 Ti at 2.66 Å, 2 Cr at 3.03 Å and 4 Rh at 3.08 Å", "Rh": "8 Ti at 2.66 Å, 2 Rh at 3.03 Å and 4 Cr at 3.08 Å"}, "lowest_mixture_of_other_formulas": [{"formula": "Ti2Rh", "space_group": "I4/mmm", "share_of_atoms": 0.75, "formation_energy_eV_per_atom": -0.667, "structure_is_from": "the Materials Project"}, {"formula": "Cr", "share_of_atoms": 0.25}], "energy_above_that_mixture_meV_per_atom": 65}, "notes_on_the_results": {"notes": ["Another structure of this formula, one from OQMD in space group P4/mmm too but with its atoms arranged differently, lies 34 meV per atom below the crystal. That structure has a formation energy of −0.470 eV per atom and 14.4 Å³ per atom, and is listed with 4 atoms in its primitive cell. On its own mesh of k-points, that structure's gap is zero in r²SCAN."]}, "run_times": {"relaxation_and_ground_state": ["The learned potential PET-OMat, first guess at the structure, which DFT may not use (4 atoms): 13 s on 4 vCPUs (AMD EPYC).", "r²SCAN single point, 5 runs (4 atoms, spin-polarised): from 13 s (144 k-points) to 30 s (784 k-points, light settings) on 4 vCPUs (Intel Xeon), summing to 1.7 min.", "r²SCAN relaxation (4 atoms, 648 k-points, spin-polarised, 5 steps): 18 s on 4 vCPUs (AMD EPYC).", "r²SCAN relaxation, 5 runs (spin-polarised): from 13 s (8 atoms, 7×7×7 k-mesh, 5 steps) to 62 s (16 atoms, 196 k-points, 5 steps) on 16 vCPUs (Intel Xeon), summing to 2.4 min.", "r²SCAN single point, 15 runs (light settings): from 7 s (4 atoms, 784 k-points) to 64 s (16 atoms, 200 k-points, spin-polarised) on 4 vCPUs (Intel Xeon), summing to 5.9 min.", "r²SCAN single point, 4 runs (spin-polarised): from 15 s (8 atoms, 704 k-points) to 37 s (16 atoms, 352 k-points) on 16 vCPUs (Intel Xeon), summing to 1.7 min.", "r²SCAN relaxation (8 atoms, 256 k-points, spin-polarised, 8 steps): 76 s on 16 vCPUs (Intel Xeon).", "r²SCAN single point with band energies (4 atoms, 3,630 k-points, bands at 333 k-points, spin-polarised): 12 s on 16 vCPUs (Intel Xeon).", "Together these used 2.0 vCPU-hours."]}}